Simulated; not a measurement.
{"formula": "Ca2Pd3AuSi4", "space_group": "P-4m2", "property": "relaxed structure and formation energy", "method": {"name": "r²SCAN", "program": "dft", "known_error": "On alloys and other crystals with few anions or none in our tests, it missed measured formation enthalpies by 0.05 eV per atom and volumes by 1.5% on average. Its competing phases and elements may have used one too. Put on one zero, their energies agreed within 0.13 meV per atom in nine of ten, but about one magnetic run in fifty ended in another state."}, "notes": ["A learned potential took the relaxation's first steps, and DFT finished it. No distortion of lower symmetry was looked for, except any that an order of spins or orbitals brings, so the crystal may be unstable against one.", "The values with spin–orbit coupling rest on a further run, with no atom moved. All the others leave it out.", "The hull is built from a list of measured and predicted phases of these elements, in the same method. Most of those were relaxed by a learned potential and then loosely by DFT, which in a few left the potential's cell as it was.", "In our tests the cohesive energies of 22 transition metals missed by 0.4 eV per atom on average, and a compound carries its elements' errors in proportion.", "The states at the Fermi level are averaged over about 0.1 eV.", "A label such as Pd1 counts that element's sites, in the structure's order.", "Our list of phases has no other structure of this formula, so none was compared."], "structure": {"cell": {"a": 4.238, "c": 9.869}, "sites": [["Ca", "2g", 0, 0.5, 0.2484], ["Pd", "1a", 0, 0, 0], ["Pd", "1b", 0.5, 0.5, 0], ["Pd", "1c", 0.5, 0.5, 0.5], ["Au", "1d", 0, 0, 0.5], ["Si", "2g", 0, 0.5, 0.6349], ["Si", "2g", 0, 0.5, 0.8745]], "relaxed_in": "r²SCAN", "before_relaxation": {"source": "a calculated one, made by putting other elements into a structure from the Materials Project or the Crystallography Open Database and relaxing it with the learned potential PET-OMat", "space_group": "P-4m2", "cell": {"a": 4.266, "c": 9.91}, "sites": [["Ca", "2g", 0, 0.5, 0.2486], ["Pd", "1a", 0, 0, 0], ["Pd", "1b", 0.5, 0.5, 0], ["Pd", "1c", 0.5, 0.5, 0.5], ["Au", "1d", 0, 0, 0.5], ["Si", "2g", 0, 0.5, 0.6356], ["Si", "2g", 0, 0.5, 0.8737]]}}, "values": {"formation_energy_eV_per_atom": -0.737, "energy_above_hull_meV_per_atom": 1, "cohesive_energy_eV_per_atom": 4.59, "band_gap_eV": 0.0, "states_at_fermi_level_per_eV_per_atom": 0.45, "unenhanced_sommerfeld_coefficient_mJ_per_K2_per_mol_of_atoms": 1.06, "density_g_per_cm3": 6.64, "volume_Å3_per_atom": 17.72, "magnetic_order": "none", "formation_energy_with_spin_orbit_eV_per_atom": -0.743, "band_gap_with_spin_orbit_eV": 0.0, "states_at_fermi_level_with_spin_orbit_per_eV_per_atom": 0.45, "dimensions_of_bonding": 3, "is_polar": false, "nearest_neighbours_Å": {"Si–Si": 2.36, "Pd–Si": 2.45, "Au–Si": 2.5, "Ca–Si": 3.21}, "neighbours": {"Ca": "8 Si (4 at 3.21 and 4 at 3.23 Å), 6 Pd (4 at 3.24 and 2 at 3.26 Å) and 2 Au at 3.26 Å [1 more Si at 3.69 Å]", "Pd1 and Pd2": "4 Si at 2.45 Å, 4 Pd at 3.00 Å and 4 Ca at 3.24 Å", "Pd3": "4 Si at 2.50 Å, 4 Au at 3.00 Å and 4 Ca at 3.26 Å", "Au": "4 Si at 2.50 Å, 4 Pd at 3.00 Å and 4 Ca at 3.26 Å", "Si1": "1 Si at 2.36 Å, 2 Pd at 2.50 Å, 2 Au at 2.50 Å and 4 Ca at 3.21 Å [1 more Ca at 3.81 Å]", "Si2": "1 Si at 2.36 Å, 4 Pd at 2.45 Å and 4 Ca at 3.23 Å [1 more Ca at 3.69 Å]"}, "lowest_mixture_of_other_formulas": [{"formula": "CaPd2Si2", "space_group": "I4/mmm", "share_of_atoms": 0.5, "formation_energy_eV_per_atom": -0.815, "structure_is_from": "the Materials Project"}, {"formula": "CaPdAuSi2", "space_group": "I-4m2", "share_of_atoms": 0.5, "formation_energy_eV_per_atom": -0.662, "structure_is_from": "OQMD"}], "energy_above_that_mixture_meV_per_atom": 1}, "notes_on_the_results": {"notes": ["The formation energy is relative to fcc Ca, fcc Pd (ferromagnetic in r²SCAN, unlike the real metal; the moments lower it by about 10 meV per atom), fcc Au and diamond Si.", "The relaxed crystal is itself among the listed phases, one built by analogy with a form of Eu₂Pd₃AuSi₄.", "No lower state came from starting with parallel or opposed spins."]}, "run_times": {"relaxation_and_ground_state": ["The learned potential PET-MAD, first guess at the structure, which DFT may not use (10 atoms): 15 s on 4 vCPUs (AMD EPYC).", "r²SCAN single point, 10 runs (10 atoms): from 12 s (196 k-points, light settings) to 26 s (196 k-points, spin-polarised, light settings) on 4 vCPUs (AMD EPYC), summing to 3.2 min.", "r²SCAN single point, 2 runs (20 atoms, 108 k-points, spin-polarised, light settings): 28 to 29 s each on 16 vCPUs (AMD EPYC).", "r²SCAN relaxation, 2 runs (10 atoms): 11 s (256 k-points, 5 steps) and 13 s (486 k-points, 4 steps) on 16 vCPUs (AMD EPYC).", "r²SCAN single point with band energies (10 atoms, 256 k-points, bands at 126 k-points): 16 s on 16 vCPUs (AMD EPYC).", "r²SCAN single point with density of states (10 atoms, 147 k-points, 1,176-point k-mesh for the density of states): 23 s on 4 vCPUs (AMD EPYC).", "r²SCAN+SOC single point with density of states (10 atoms, 147 k-points, 1,176-point k-mesh for the density of states): 72 s on 16 vCPUs (AMD EPYC).", "Together these used 61 vCPU-minutes."]}}